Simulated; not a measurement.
{"material": "amorphous Mg₀.₈Y₀.₂O₁.₁ on GaN", "family": "amorphous insulators on GaN and silicon carbide", "design": {"channel": "GaN", "host": "Mg", "guest": "Y", "share": 0.2, "nitrogen": 0}, "what": "one cell of amorphous Mg₀.₈Y₀.₂O₁.₁", "formula": "Mg48Y12O66", "method": "Quenched from the melt with the learned potential PET-MAD, which also gave the vibrations, and relaxed with its cell in r²SCAN (our DFT code). The gap with vibrations is from one snapshot, so its difference from the gap at rest is noisy. A gap is at Γ. It passes over one filled level for every 20 anions, and up to as many empty ones that are spread over fewer than ten atoms. The optical permittivity is from r²SCAN in VASP.", "check_against_measurements": {"summary": "Barriers for holes were compared with 18 photoemission values from three groups, mostly of simple oxides on GaN. A change of insulator within one group's values was 0.63 eV off, against 1.03 eV for predicting no change, but among the metal oxides alone it was hardly better than predicting no change. Barriers for electrons failed the same check (1.6 eV off, no better than no change), and oxynitrides, the interface's own dipole and the other properties are unchecked.", "properties": {"barrier for holes": {"bar": "missed, with an error in a change of 0.63 eV, where 0.5 was allowed and predicting no change gives 1.03", "least_change_taken_as_resolved": "0.65 eV"}}, "failed": {"barrier for electrons": "an error in a change of 1.63 eV, against a bar of 0.50 and 1.60 for predicting no change"}}, "caveats": ["The hybrid's gaps of these glasses can miss those of real films by about 2 eV either way. Silica's is 9.9 eV against a measured 8.9 (Afanas'ev and Stesmans, 2000), and MgO's barriers on GaN are 2.3 eV for holes and 0.1 for electrons, against a measured 1.2 and 2.8 (Supardan and colleagues, 2019)."], "caution": "Some of these results are doubtful; see the notes after them.", "quench_ps": 13.8, "partly_crystallised": false, "density_g_cm3": 3.46, "optical_permittivity_zz": 3.139, "gap_ev": {"r2scan": 3.491, "hse06": 4.425, "dielectric_dependent_pbe0": 5.784, "dielectric_dependent_pbe0_with_vibrations": 5.705}, "cations": {"Mg": {"anions_around": 4.417, "median_bond_angstrom": 2.005}, "Y": {"anions_around": 6.25, "median_bond_angstrom": 2.304}}, "largest_force_left_ev_angstrom": 0.061, "structure_from_learned_potential": {"lattice_angstrom": [[11.615, 0.0, 0.0], [0.0, 11.615, 0.0], [0.0, 0.0, 11.615]], "sites_fractional": [["Mg", 0.0542, 0.9648, 0.9709], ["O", 0.9948, 0.1295, 0.185], ["O", 0.6214, 0.5467, 0.4809], ["O", 0.4937, 0.1358, 0.845], ["O", 0.668, 0.1012, 0.0071], ["Mg", 0.2283, 0.8254, 0.825], ["Y", 0.1133, 0.7124, 0.1277], ["Mg", 0.23, 0.9021, 0.2671], ["O", 0.1934, 0.7564, 0.676], ["Mg", 0.1628, 0.6534, 0.3898], ["Mg", 0.8449, 0.7849, 0.098], ["O", 0.2613, 0.2039, 0.6735], ["O", 0.491, 0.7688, 0.438], ["Mg", 0.5175, 0.4127, 0.4466], ["O", 0.3823, 0.8865, 0.204], ["Mg", 0.1815, 0.2297, 0.3371], ["Mg", 0.4542, 0.0195, 0.7201], ["O", 0.6564, 0.3841, 0.07], ["Mg", 0.5755, 0.7491, 0.0764], ["Mg", 0.675, 0.1913, 0.5854], ["Mg", 0.3504, 0.8859, 0.0367], ["Mg", 0.5182, 0.0382, 0.9746], ["O", 0.9724, 0.7183, 0.9966], ["Y", 0.6539, 0.6808, 0.3335], ["Mg", 0.1067, 0.1999, 0.6041], ["O", 0.1287, 0.9169, 0.1232], ["O", 0.6205, 0.3728, 0.7878], ["Mg", 0.0607, 0.8509, 0.6412], ["Mg", 0.7002, 0.9697, 0.2142], ["O", 0.3889, 0.485, 0.0514], ["Mg", 0.1691, 0.1117, 0.1318], ["O", 0.5131, 0.1573, 0.6117], ["Y", 0.8387, 0.6601, 0.6138], ["O", 0.8387, 0.9582, 0.1128], ["O", 0.0524, 0.3696, 0.8672], ["O", 0.9664, 0.6393, 0.7561], ["O", 0.2165, 0.0654, 0.3008], ["Mg", 0.1135, 0.4374, 0.1915], ["Mg", 0.2943, 0.5852, 0.9424], ["Y", 0.8992, 0.0426, 0.7244], ["Y", 0.449, 0.2895, 0.7472], ["O", 0.7233, 0.7862, 0.4847], ["Y", 0.5739, 0.9459, 0.5017], ["Mg", 0.7618, 0.4376, 0.4423], ["Mg", 0.5507, 0.5098, 0.0706], ["O", 0.3866, 0.9779, 0.553], ["O", 0.8325, 0.4732, 0.8822], ["O", 0.5133, 0.6435, 0.1978], ["O", 0.4561, 0.429, 0.6073], ["O", 0.8895, 0.3559, 0.3682], ["O", 0.0493, 0.5844, 0.2695], ["O", 0.7775, 0.1918, 0.7197], ["Mg", 0.8148, 0.3874, 0.0268], ["Mg", 0.3783, 0.3032, 0.2584], ["O", 0.6941, 0.7969, 0.1854], ["O", 0.0685, 0.8948, 0.8174], ["O", 0.8068, 0.5798, 0.339], ["O", 0.0201, 0.1801, 0.7458], ["Y", 0.3243, 0.803, 0.551], ["O", 0.5169, 0.8699, 0.9742], ["Mg", 0.7646, 0.9671, 0.9599], ["O", 0.5941, 0.6271, 0.9575], ["Mg", 0.6353, 0.4656, 0.6406], ["Mg", 0.2704, 0.3693, 0.0242], ["Mg", 0.1895, 0.3484, 0.7721], ["O", 0.1442, 0.1106, 0.9548], ["Mg", 0.8363, 0.9171, 0.4918], ["Y", 0.0009, 0.533, 0.9415], ["O", 0.3716, 0.0602, 0.0589], ["Mg", 0.3638, 0.5549, 0.2023], ["O", 0.4438, 0.7059, 0.6789], ["O", 0.3306, 0.2595, 0.4193], ["O", 0.9577, 0.7852, 0.224], ["O", 0.9482, 0.9777, 0.3822], ["O", 0.5713, 0.0063, 0.3202], ["O", 0.5032, 0.206, 0.2249], ["O", 0.093, 0.0143, 0.6073], ["Mg", 0.9272, 0.7833, 0.8444], ["O", 0.9084, 0.034, 0.9079], ["Mg", 0.6783, 0.5234, 0.8573], ["Mg", 0.9073, 0.4802, 0.257], ["Mg", 0.0258, 0.3719, 0.4614], ["Mg", 0.0107, 0.208, 0.9158], ["O", 0.0741, 0.3854, 0.624], ["O", 0.5851, 0.9124, 0.6903], ["O", 0.057, 0.1959, 0.4478], ["Mg", 0.9396, 0.6855, 0.3502], ["Mg", 0.1088, 0.0061, 0.4387], ["O", 0.6699, 0.6261, 0.7098], ["Mg", 0.1651, 0.052, 0.7604], ["O", 0.2602, 0.5831, 0.5187], ["O", 0.8132, 0.4586, 0.6052], ["Mg", 0.4281, 0.0481, 0.2241], ["O", 0.3096, 0.9771, 0.8151], ["O", 0.005, 0.6613, 0.5059], ["O", 0.4095, 0.4536, 0.3253], ["Mg", 0.9786, 0.9508, 0.2162], ["Mg", 0.3598, 0.148, 0.5378], ["O", 0.2272, 0.2865, 0.166], ["Mg", 0.8522, 0.1288, 0.0852], ["O", 0.3108, 0.2971, 0.8826], ["O", 0.1487, 0.4002, 0.3559], ["Mg", 0.6911, 0.22, 0.8687], ["O", 0.7426, 0.0633, 0.4919], ["Y", 0.8949, 0.1631, 0.3493], ["Mg", 0.4147, 0.7545, 0.2883], ["Y", 0.8983, 0.3514, 0.742], ["Mg", 0.5731, 0.6878, 0.5712], ["Y", 0.1143, 0.5818, 0.6506], ["Y", 0.5914, 0.776, 0.8177], ["O", 0.2653, 0.7498, 0.9704], ["Mg", 0.3664, 0.5602, 0.6609], ["O", 0.2509, 0.5207, 0.7804], ["O", 0.7658, 0.8167, 0.8958], ["Mg", 0.3153, 0.1291, 0.9171], ["Mg", 0.6293, 0.2296, 0.1209], ["O", 0.2661, 0.6813, 0.2547], ["O", 0.1858, 0.8379, 0.4196], ["O", 0.8914, 0.8596, 0.6462], ["Mg", 0.2873, 0.4282, 0.444], ["O", 0.167, 0.5252, 0.0485], ["O", 0.8475, 0.2443, 0.9572], ["O", 0.9502, 0.4388, 0.1066], ["O", 0.6489, 0.3036, 0.4542], ["O", 0.7457, 0.1543, 0.2276], ["Mg", 0.62, 0.1705, 0.3458]]}, "structure_after_r2scan": {"lattice_angstrom": [[11.802, 0.081, -0.038], [0.081, 11.564, 0.078], [-0.038, 0.078, 11.569]], "sites_fractional": [["Mg", 0.0575, 0.9671, 0.9712], ["O", 0.9883, 0.1345, 0.1731], ["O", 0.6223, 0.5447, 0.4777], ["O", 0.4896, 0.1332, 0.842], ["O", 0.6724, 0.1006, 0.0002], ["Mg", 0.2257, 0.8272, 0.826], ["Y", 0.1157, 0.7153, 0.1297], ["Mg", 0.2256, 0.9088, 0.2705], ["O", 0.1928, 0.7573, 0.6773], ["Mg", 0.1633, 0.65, 0.3898], ["Mg", 0.8524, 0.7825, 0.1097], ["O", 0.2588, 0.2035, 0.6751], ["O", 0.4877, 0.7661, 0.4388], ["Mg", 0.5212, 0.4117, 0.4456], ["O", 0.3742, 0.8882, 0.2083], ["Mg", 0.179, 0.2334, 0.3417], ["Mg", 0.4512, 0.0191, 0.7186], ["O", 0.6584, 0.3818, 0.0695], ["Mg", 0.5816, 0.7435, 0.0759], ["Mg", 0.6715, 0.188, 0.5862], ["Mg", 0.355, 0.8855, 0.0367], ["Mg", 0.525, 0.0345, 0.969], ["O", 0.9711, 0.7196, 0.0016], ["Y", 0.6531, 0.6838, 0.3357], ["Mg", 0.1048, 0.2051, 0.605], ["O", 0.1264, 0.9195, 0.124], ["O", 0.6222, 0.3692, 0.7873], ["Mg", 0.0614, 0.853, 0.6388], ["Mg", 0.7072, 0.9651, 0.2163], ["O", 0.3883, 0.4849, 0.051], ["Mg", 0.1591, 0.1175, 0.1348], ["O", 0.5091, 0.1608, 0.6108], ["Y", 0.8385, 0.6631, 0.6182], ["O", 0.8381, 0.9542, 0.1132], ["O", 0.0542, 0.3722, 0.8686], ["O", 0.969, 0.6414, 0.7591], ["O", 0.1943, 0.0682, 0.3029], ["Mg", 0.1143, 0.4411, 0.194], ["Mg", 0.2911, 0.5864, 0.943], ["Y", 0.9065, 0.0416, 0.7293], ["Y", 0.4488, 0.2903, 0.7477], ["O", 0.7208, 0.7888, 0.4854], ["Y", 0.5708, 0.9411, 0.501], ["Mg", 0.7634, 0.4392, 0.442], ["Mg", 0.5488, 0.5056, 0.0677], ["O", 0.386, 0.9772, 0.5514], ["O", 0.8331, 0.4764, 0.8816], ["O", 0.5132, 0.6432, 0.1984], ["O", 0.4581, 0.4305, 0.6057], ["O", 0.8908, 0.3626, 0.3653], ["O", 0.0474, 0.5861, 0.2693], ["O", 0.7813, 0.1887, 0.7151], ["Mg", 0.815, 0.3869, 0.026], ["Mg", 0.3782, 0.2958, 0.2619], ["O", 0.6994, 0.791, 0.1829], ["O", 0.0666, 0.8973, 0.8177], ["O", 0.8078, 0.5864, 0.3391], ["O", 0.0227, 0.1808, 0.7496], ["Y", 0.3219, 0.8034, 0.5512], ["O", 0.5204, 0.8656, 0.9751], ["Mg", 0.7671, 0.9601, 0.9582], ["O", 0.5966, 0.6232, 0.9571], ["Mg", 0.6399, 0.4618, 0.6387], ["Mg", 0.2701, 0.37, 0.0254], ["Mg", 0.19, 0.3481, 0.7753], ["O", 0.1478, 0.1117, 0.9571], ["Mg", 0.8298, 0.9234, 0.4905], ["Y", 0.9991, 0.5341, 0.9435], ["O", 0.3856, 0.058, 0.0566], ["Mg", 0.3676, 0.552, 0.2033], ["O", 0.4423, 0.7035, 0.6788], ["O", 0.3252, 0.2547, 0.4197], ["O", 0.9649, 0.7906, 0.2315], ["O", 0.9407, 0.9872, 0.3817], ["O", 0.5761, 0.9953, 0.3142], ["O", 0.5063, 0.2025, 0.2289], ["O", 0.0943, 0.0173, 0.6081], ["Mg", 0.9293, 0.7845, 0.8467], ["O", 0.9093, 0.0331, 0.9148], ["Mg", 0.6789, 0.5203, 0.8558], ["Mg", 0.9071, 0.4882, 0.2547], ["Mg", 0.025, 0.379, 0.4614], ["Mg", 0.015, 0.2117, 0.92], ["O", 0.072, 0.3871, 0.6257], ["O", 0.5806, 0.9123, 0.6903], ["O", 0.0513, 0.2018, 0.4487], ["Mg", 0.9407, 0.6872, 0.3548], ["Mg", 0.0991, 0.0119, 0.4394], ["O", 0.6684, 0.6232, 0.7074], ["Mg", 0.1684, 0.0565, 0.7597], ["O", 0.2586, 0.5807, 0.5211], ["O", 0.8146, 0.46, 0.606], ["Mg", 0.4413, 0.0418, 0.2181], ["O", 0.3082, 0.9759, 0.8158], ["O", 0.0026, 0.6574, 0.5099], ["O", 0.4099, 0.4472, 0.3257], ["Mg", 0.9788, 0.9557, 0.2161], ["Mg", 0.357, 0.1469, 0.5404], ["O", 0.2262, 0.2867, 0.1683], ["Mg", 0.8484, 0.1246, 0.0726], ["O", 0.312, 0.2963, 0.8851], ["O", 0.1499, 0.4043, 0.3596], ["Mg", 0.6968, 0.2205, 0.8639], ["O", 0.7267, 0.0626, 0.4852], ["Y", 0.8964, 0.1731, 0.3374], ["Mg", 0.4112, 0.7518, 0.2884], ["Y", 0.8996, 0.3515, 0.7443], ["Mg", 0.5676, 0.6795, 0.5711], ["Y", 0.1144, 0.582, 0.6529], ["Y", 0.5915, 0.7736, 0.8154], ["O", 0.2644, 0.752, 0.9736], ["Mg", 0.3649, 0.5589, 0.6615], ["O", 0.2525, 0.5194, 0.7817], ["O", 0.7664, 0.818, 0.8795], ["Mg", 0.3189, 0.1274, 0.9186], ["Mg", 0.628, 0.2268, 0.1208], ["O", 0.2669, 0.6744, 0.2559], ["O", 0.1822, 0.8363, 0.4206], ["O", 0.8947, 0.8641, 0.6406], ["Mg", 0.29, 0.4265, 0.4453], ["O", 0.1656, 0.5266, 0.0486], ["O", 0.8499, 0.2481, 0.9481], ["O", 0.9482, 0.4394, 0.1067], ["O", 0.6531, 0.3034, 0.4536], ["O", 0.7453, 0.1509, 0.2241], ["Mg", 0.6271, 0.162, 0.3497]]}, "notes_on_the_results": {"known_limit": "Against 12 measured cases on GaN and SiC, ten of this method's conduction edges were within about 0.8 eV, as often high as low. MgO's was about 3 eV too low, and that of an oxide of Al and Ti 1.5 eV too high. So a change in the barrier for electrons between insulators was no better than predicting none. "}, "run_times": ["r²SCAN and HSE06 on the channel's crystal in our DFT code (4 atoms): 11 s on 16 vCPUs (Intel Xeon).", "melt, quench and vibrations of the glass with PET-MAD, 6 runs (126 atoms): 1,035 to 3,420 s each on 4 vCPUs (AMD EPYC, Intel Xeon).", "r²SCAN relaxation of the glass in our DFT code, 6 runs (126 atoms): 81 to 481 s each on 16 vCPUs (AMD EPYC, Intel Xeon).", "levels of the glass in our DFT code, once with HSE06 and twice with dielectric-dependent PBE0, 6 runs (126 atoms): 301 to 694 s each on 16 vCPUs (AMD EPYC, Intel Xeon).", "melt and quench of the insulator on the channel with PET-MAD, 10 runs (303 atoms): 1,526 to 2,044 s each on 16 vCPUs (AMD EPYC).", "r²SCAN relaxation of the stack in our DFT code, 10 runs (393 atoms): 382 to 830 s each on 16 vCPUs (Intel Xeon)."]}